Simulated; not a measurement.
{"formula": "Sr2VO4", "space_group": "Pna2_1", "property": "electronic permittivity and Born charges", "method": {"name": "HSE06 perturbation theory, with the ions held, on the structure from r²SCAN+U (U = 1 eV on V), in its magnetic order", "program": "dft", "known_error": "In our tests of HSE06 on 15 magnetic insulators, beside four in which it gave no value or didn't finish, the electronic permittivity was typically 6% from the measured one, and no crystal's mean error was much over 10%, except in two compounds of Eu, whose values were 20 and 51% too high."}, "notes": ["The indices and the reflectance, at normal incidence, hold well below the gap and above the vibrations, and the polarisability is by Clausius and Mossotti's relation. A single permittivity is a mean over directions, and the single index and the reflectance follow from the mean electronic permittivity. The principal indices are listed lowest first, and the birefringence is their spread.", "Tensors have x along a and y in the plane of a and b, and a Born tensor is that of the atom at its site's listed position, with a row for each direction of the field. An element's sites are numbered in the structure's order.", "The structure's stability wasn't tested in HSE06.", "The remaining notes are on the crystal's structure and ground state.", "r²SCAN+U can choose the wrong magnetic order, or give one to a crystal that really has none.", "A U can give moments to a compound with one d electron that really has none, as it does the metal SrVO₃, and VO₂, whose ions really pair."], "caution": "Some of these results are doubtful; see the notes after them.", "structure": {"cell": {"a": 14.03, "b": 5.805, "c": 10.136}, "sites": [["Sr", "4a", 0.0493, 0.2311, 0], ["Sr", "4a", 0.1205, 0.1903, 0.3569], ["Sr", "4a", 0.1301, 0.7292, 0.778], ["Sr", "4a", 0.2049, 0.6919, 0.1333], ["V", "4a", 0.0283, 0.2754, 0.6471], ["V", "4a", 0.2227, 0.6974, 0.4886], ["O", "4a", 0.0273, 0.4695, 0.2174], ["O", "4a", 0.012, 0.0647, 0.7693], ["O", "4a", 0.046, 0.7837, 0.0047], ["O", "4a", 0.1384, 0.3854, 0.5845], ["O", "4a", 0.1222, 0.8641, 0.5362], ["O", "4a", 0.2089, 0.4501, 0.9251], ["O", "4a", 0.1992, 1.14, 0.1315], ["O", "4a", 0.2426, 0.5074, 0.3535]], "relaxed_in": "r²SCAN+U (U = 1 eV on V)", "starting_structure": "a calculated one from the Materials Project"}, "values": {"electronic_permittivity": 3.64, "refractive_index": 1.91, "principal_refractive_indices": [1.891, 1.914, 1.919], "birefringence": 0.028, "reflectance_below_the_gap": 0.097, "electronic_polarisability_Å3_per_formula_unit": 11.5, "electronic_permittivity_tensor": [[3.66, 0, 0], [0, 3.68, 0], [0, 0, 3.57]], "born_charges_e": [{"site": "Sr1", "mean": 2.54, "tensor": [[2.94, 0.23, -0.09], [-0.04, 2.37, 0.16], [0.12, 0.15, 2.31]]}, {"site": "Sr2", "mean": 2.65, "tensor": [[2.36, -0.17, 0.04], [0.14, 2.72, -0.31], [0.27, 0.13, 2.88]]}, {"site": "Sr3", "mean": 2.65, "tensor": [[2.39, 0.03, -0.01], [0.1, 2.68, 0.07], [0.35, 0.01, 2.88]]}, {"site": "Sr4", "mean": 2.51, "tensor": [[2.68, 0.24, -0.06], [0.03, 2.47, 0.24], [0.1, -0.05, 2.37]]}, {"site": "V1", "mean": 3.71, "tensor": [[3.86, 0.16, -0.25], [0.35, 3.92, -0.44], [-0.31, -0.42, 3.37]]}, {"site": "V2", "mean": 4.03, "tensor": [[3.97, 0.06, -0.84], [-0.25, 4.52, 0.56], [-0.78, 0.5, 3.6]]}, {"site": "O1", "mean": -2.16, "tensor": [[-2.03, 0.62, -0.18], [0.59, -2.65, 0.59], [-0.17, 0.5, -1.8]]}, {"site": "O2", "mean": -2.29, "tensor": [[-1.49, -0.16, 0.25], [-0.28, -2.77, 1.1], [0.12, 1.08, -2.61]]}, {"site": "O3", "mean": -2.24, "tensor": [[-2.4, -0.08, 0.83], [-0.1, -1.84, 0.34], [0.6, 0.32, -2.48]]}, {"site": "O4", "mean": -2.25, "tensor": [[-3.17, -0.72, 0.83], [-0.92, -1.98, 0.32], [0.7, 0.19, -1.62]]}, {"site": "O5", "mean": -2.29, "tensor": [[-3.0, 0.89, 0.53], [0.93, -2.24, -0.2], [0.52, -0.17, -1.64]]}, {"site": "O6", "mean": -2.26, "tensor": [[-2.19, 0.74, -0.36], [0.67, -2.71, 0.46], [-0.29, 0.44, -1.88]]}, {"site": "O7", "mean": -2.24, "tensor": [[-2.4, -0.04, 0.66], [-0.1, -1.83, 0.22], [0.51, 0.2, -2.5]]}, {"site": "O8", "mean": -2.36, "tensor": [[-1.52, 0.15, 0.38], [0.28, -2.66, -1.18], [0.3, -1.09, -2.89]]}]}, "measured": ["Measured on Sr2VO4 (I4/mmm): electronic permittivity 5.83 (polycrystal, 280 K, Lorentz fit to infrared reflectivity)."], "ground_state": {"method": "r²SCAN+U", "program": "dft", "energy_above_hull_meV_per_atom": 8, "magnetic_order": "antiferromagnetic"}, "notes_on_the_results": {"notes": ["Where the gap without exact exchange is narrow or closed, as it is here, HSE06's electronic permittivity can be far off.", "The remaining notes are on the crystal's structure and ground state.", "The crystal's relaxation moved far from the starting structure.", "Another structure of this formula, a measured one (COD 1008477) in space group I4/mmm, lies 8 meV per atom below the crystal."]}, "run_times": {"this_property": ["HSE06 single point (56 atoms, 12 k-points, spin-polarised): 80 min on 16 vCPUs (AMD EPYC).", "HSE06 DFPT permittivity and Born charges with their ground state (56 atoms, 12 k-points, further k-points of its own for the field's response, spin-polarised): 39 min on 32 vCPUs (AMD EPYC).", "Together these used 42 vCPU-hours."]}}